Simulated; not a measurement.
{"formula": "CoTiSe4", "space_group": "P2/m", "property": "relaxed structure and formation energy", "method": {"name": "r²SCAN+rVV10", "program": "dft", "known_error": "On layered crystals in our tests, it missed measured formation enthalpies by 0.08 eV per atom and volumes by 1.9% on average. Its competing phases and elements may have used any of our builds. Put on one zero, their energies agreed within 0.13 meV per atom in nine of ten, but about one magnetic run in fifty ended in another state."}, "notes": ["A learned potential took the relaxation's first steps, and DFT finished it. No distortion of lower symmetry was looked for, except any that an order of spins or orbitals brings, so the crystal may be unstable against one.", "The hull is built from a list of measured and predicted phases of these elements, in the same method. Most of those were relaxed by a learned potential and then loosely by DFT, which in a few left the potential's cell as it was.", "In our tests the cohesive energies of 22 transition metals missed by 0.4 eV per atom on average, and a compound carries its elements' errors in proportion.", "The states at the Fermi level are averaged over about 0.1 eV.", "A label such as Se1 counts that element's sites, in the structure's order.", "Our list of phases has no other structure of this formula, so none was compared."], "structure": {"cell": {"a": 5.747, "b": 3.451, "c": 6.17, "beta": 91.2}, "sites": [["Co", "1a", 0, 0, 0], ["Ti", "1e", 0.5, 0.5, 0], ["Se", "2m", 0.3187, 0, 0.7485], ["Se", "2n", 0.1498, 0.5, 0.2342]], "relaxed_in": "r²SCAN+rVV10", "before_relaxation": {"source": "a calculated one from the Alexandria database", "space_group": "P2/m", "cell": {"a": 5.704, "b": 3.46, "c": 6.952, "beta": 90.6}, "sites": [["Co", "1a", 0, 0, 0], ["Ti", "1e", 0.5, 0.5, 0], ["Se", "2m", 0.3219, 0, 0.7722], ["Se", "2n", 0.1445, 0.5, 0.2125]]}}, "values": {"formation_energy_eV_per_atom": -0.74, "energy_above_hull_meV_per_atom": 94, "cohesive_energy_eV_per_atom": 4.19, "band_gap_eV": 0.0, "states_at_fermi_level_per_eV_per_atom": 0.46, "unenhanced_sommerfeld_coefficient_mJ_per_K2_per_mol_of_atoms": 1.08, "density_g_per_cm3": 5.74, "volume_Å3_per_atom": 20.39, "magnetic_order": "none", "dimensions_of_bonding": 2, "is_polar": false, "nearest_neighbours_Å": {"Co–Se": 2.4, "Ti–Se": 2.5}, "neighbours": {"Co": "6 Se (4 at 2.40 and 2 at 2.43 Å) [CoSe₆ octahedron, angles 83 to 97°]", "Ti": "6 Se (2 at 2.50 and 4 at 2.53 Å) [TiSe₆ octahedron, angles 86 to 94°]", "Se1": "1 Co at 2.43 Å and 2 Ti at 2.53 Å", "Se2": "2 Co at 2.40 Å and 1 Ti at 2.50 Å"}, "shortest_distances_of_other_pairs_Å": {"Co–Ti": 3.35, "Co–Co": 3.45, "Ti–Ti": 3.45}, "lowest_mixture_of_other_formulas": [{"formula": "CoSe2", "space_group": "Pnnm", "share_of_atoms": 0.5, "formation_energy_eV_per_atom": -0.363, "structure_is_from": "the Materials Project"}, {"formula": "TiSe2", "space_group": "P-3m1", "share_of_atoms": 0.5, "formation_energy_eV_per_atom": -1.304, "structure_is_from": "the Materials Project"}], "energy_above_that_mixture_meV_per_atom": 94}, "notes_on_the_results": {"notes": ["Through its 6 Se, Co shares edges with 2 Co and 4 Ti. Through its 6 Se, Ti shares edges with 4 Co and 2 Ti.", "The strongest bonds, judged by their lengths, form layers, and the shortest contact between those is Se–Se at 3.72 Å.", "The formation energy is relative to ferromagnetic fcc Co (lower in r²SCAN+rVV10 than its usual form), ω-Ti (lower in r²SCAN+rVV10 than its usual form) and trigonal Se.", "No lower state came from starting with parallel or opposed spins."]}, "run_times": {"relaxation_and_ground_state": ["The learned potential PET-OMat, first guess at the structure, which DFT may not use (6 atoms): 11 s on 4 vCPUs (Intel Xeon).", "r²SCAN+rVV10 single point, 8 runs (6 atoms): from 11 s (240 k-points, light settings) to 27 s (224 k-points, spin-polarised, light settings) on 4 vCPUs (AMD EPYC), summing to 2.2 min.", "r²SCAN+rVV10 single point, 8 runs (spin-polarised, light settings): from 10 s (6 atoms, 240 k-points) to 20 s (12 atoms, 120 k-points) on 16 vCPUs (AMD EPYC), summing to 1.9 min.", "r²SCAN+rVV10 relaxation, 3 runs (6 atoms): from 14 s (280 k-points, 9 steps) to 17 s (672 k-points, 6 steps) on 16 vCPUs (AMD EPYC), summing to 46 s.", "r²SCAN+rVV10 single point with band energies (6 atoms, 360 k-points, bands at 486 k-points): 10 s on 16 vCPUs (AMD EPYC).", "Together these used 55 vCPU-minutes."]}}